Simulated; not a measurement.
{"formula": "H2SO5", "space_group": "Pbca", "property": "refractive index and optical absorption", "method": {"name": "r²SCAN+rVV10 by independent particles, moved to HSE06's gap, without excitons, local fields, phonons or spin–orbit coupling", "program": "dft", "known_error": "In our tests on three crystals of molecules or rare-gas atoms the refractive index was 6 to 9% too high, partly because their relaxed cells are denser than the measured ones."}, "notes": ["Local fields, which are strong in a molecule or a molecular ion, would lower the index most along its bonds, and can halve the birefringence.", "The onsets rest on HSE06's gap, which is too narrow in such crystals, and leave out excitons, which lower a real edge and so take back much of that error, or reverse it. In our two tests, that gap lay 0.3 and 0.4 eV above the measured edge of absorption.", "Coordinates of k are in the reciprocal axes of the conventional cell.", "The remaining notes are on the crystal's structure and ground state.", "In a crystal of molecules, the gap in r²SCAN+rVV10 was typically 35 to 45% narrower than by G₀W₀ in our tests."], "values": {"refractive_index_at_long_wavelengths": 1.58, "electronic_permittivity": 2.5, "refractive_index_at_589_nm": 1.59, "refractive_index_at_589_nm_by_polarisation": {"along a": 1.68, "along b": 1.56, "along c": 1.53}, "birefringence_at_long_wavelengths": 0.137, "birefringence_at_589_nm": 0.144, "abbe_number": 79, "onset_of_direct_absorption_at_1_per_μm_eV": 7.43, "onset_above_band_gap_eV": 0.16, "onset_of_direct_absorption_at_10_per_μm_eV": 8.2, "direct_absorption_at_589_nm_per_μm": 0, "efficiency_of_an_ideal_solar_cell_0.5_μm_thick_by_direct_absorption_percent": 0.0}, "structure": {"cell": {"a": 6.231, "b": 13.862, "c": 7.542}, "sites": [["H", "8c", 0.1634, 0.0771, 0.0864], ["H", "8c", 0.2073, 0.2325, 0.1289], ["S", "8c", 0.2293, 0.1177, 0.5636], ["O", "8c", 0.0253, 0.1193, 0.4791], ["O", "8c", 0.1048, 0.14, 0.0452], ["O", "8c", 0.1148, 0.6335, 0.3936], ["O", "8c", 0.1974, 0.5362, 0.6629], ["O", "8c", 0.2291, 0.7058, 0.6805]], "relaxed_in": "r²SCAN+rVV10", "starting_structure": "a calculated one from the Materials Project"}, "ground_state": {"method": "r²SCAN+rVV10", "program": "dft", "energy_above_hull_meV_per_atom": 141, "magnetic_order": "none"}, "notes_on_the_results": {"notes": ["Every transition is moved up by 1.75 eV, which makes the least direct gap 7.36 eV, as in HSE06. The band gap in HSE06 is 7.26 eV, and without phonons nothing is absorbed between the two.", "The transition across r²SCAN+rVV10's least direct gap, at the zone-boundary point k = (0.5, 0, 0), is forbidden or nearly so: its Kane energy 2|p|²/m is under 0.01 eV. The first transition at that point whose mean Kane energy is 1 eV or more lies 1.00 eV higher.", "The polarisations' onsets lie close together: their spread, from where one reaches 1 per μm to where all do, is 0.06 eV.", "Up to 14 eV, the mean ε₂, smoothed by 0.1 eV, has peaks of 1.6 at 8.5 eV, 1.1 at 10.1 eV, 4.5 at 12.1 eV and 4.1 at 12.7 eV."]}, "run_times": {"this_property": ["HSE06 single point with band energies (64 atoms, 8 k-points, bands at 4 k-points): 52 s on 16 vCPUs (Intel Xeon).", "r²SCAN+rVV10 single point with independent-particle optics (64 atoms, 24 k-points, 318 bands, k·p interpolation between the k-points): 63 s on 16 vCPUs (Intel Xeon).", "r²SCAN+rVV10 single point with independent-particle optics (64 atoms, 24 k-points, 1 k-point for the optics, 113 empty bands): 30 s on 16 vCPUs (Intel Xeon).", "Together these used 39 vCPU-minutes."]}}